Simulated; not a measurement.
{"formula": "Ca2AuSn", "space_group": "P4/mmm", "property": "orbital make-up of the electronic states", "method": {"name": "r²SCAN, with Löwdin's projections of the states", "program": "our DFT code", "known_error": "In our tests on 61 crystals, our DFT code and VASP agreed within 0.05 eV on a centre and 1 point on a share nine times in ten, but another choice of orbitals often changes a share by 10 to 60% of itself, and typically moves a centre by 0.1 eV, or by 0.3 for an early metal's d and 0.7 for a metal's p."}, "notes": ["Our DFT code projects the states on free atoms' orbitals, made orthogonal by Löwdin's method, and our own script averages over energy, so counts and shares are approximate.", "A shell's centre is the mean energy of the middle 80% of its filled states, over all its element's atoms, and its marks are the means around their 10% and 90% points. Its count includes its share of the bonds, so a formally empty shell has one too.", "Energies are from the Fermi level, and states are counted down to −12 eV, or −17 for Sn 5s and Sn 5p. A shell may have gaps between its marks, so its centre is a mean and needn't be a level. Weight in a distant band can pull a mark far out, and the centre too.", "Densities of states are of both spins, and are converged to about 5%, except beside narrow peaks and in dips. Those at the Fermi level are averaged over about 0.1 eV, so beside a steep edge they take in its tail.", "The rest of the states lies in shells that aren't named, such as most elements' outer s, or in no orbital, as between the atoms. Most metals' empty p shells aren't projected on, so their neighbours' counts and shares take in part of that weight.", "The empty d shell of Ca is projected on for the shares, and not for the counts.", "The d shell of Ca is wide enough to take in part of the neighbours' states, so its weight at the Fermi level can be too high.", "These states are calculated without spin–orbit coupling, which would split Au 5d and Sn 5p."], "caution": "The crystal's structure or ground state is in some doubt; see the notes after the results.", "values": {"filled_shells": {"Au 5d": {"electrons_per_atom": 9.9, "centre_eV": -4.22, "lower_mark_eV": -4.5, "upper_mark_eV": -3.8}, "Sn 5s": {"electrons_per_atom": 1.7, "centre_eV": -7.13, "lower_mark_eV": -8.2, "upper_mark_eV": -3.9}, "Sn 5p": {"electrons_per_atom": 3.9, "centre_eV": -1.72, "lower_mark_eV": -4.1, "upper_mark_eV": -0.5}}, "states_at_the_fermi_level_per_eV_per_atom": 0.37, "mean_states_per_eV_per_atom_in_ranges_from_the_fermi_level": {"−1.5 to 0 eV": 0.51, "−0.3 to 0 eV": 0.36, "0 to 0.3 eV": 0.3, "0 to 1.5 eV": 0.38}, "shares_at_the_fermi_level_percent": {"Sn 5p": 41, "Ca 3d": 32, "Au 5d": 4, "Sn 5s": 3, "the rest": 21}, "states_at_the_fermi_level_per_eV_per_atom_of_its_element": {"Ca 3d": 0.24, "Au 5d": 0.054, "Sn 5s": 0.038, "Sn 5p": 0.62}}, "structure": {"cell": {"a": 5.388, "c": 3.571}, "sites": [["Ca", "2e", 0, 0.5, 0.5], ["Au", "1a", 0, 0, 0], ["Sn", "1c", 0.5, 0.5, 0]], "relaxed_in": "r²SCAN", "starting_structure": "a calculated one from the Alexandria database"}, "ground_state": {"method": "r²SCAN", "program": "our DFT code", "energy_above_hull_meV_per_atom": 55, "magnetic_order": "none"}, "notes_on_the_results": {"notes": ["Within 1.5 eV of the Fermi level the density of states, per eV and atom and averaged over about 0.1 eV, is highest (0.66) at −1.40 eV. It stays above half of that from −2.03 to −0.38 eV, which reaches beyond those 1.5 eV. Within 1.5 eV of the Fermi level it is lowest (0.26) at +0.30 eV.", "The remaining notes are on the crystal's structure and ground state.", "Another structure of this formula, one from Alexandria in space group P4/mmm too but with its atoms arranged differently, lies 19 meV per atom below the crystal."]}, "run_times": {"this_property": ["Our DFT code, r²SCAN single point with density of states, 2 runs (4 atoms, 490 k-points, 2,592-point k-mesh for the density of states): 40 to 41 s each on 4 vCPUs (Intel Xeon).", "Of these, the runs added for the analysis of the shells (methods run: r²SCAN) used 2.7 vCPU-minutes.", "Of these, the runs added for the analysis of the Fermi level (methods run: r²SCAN) used 2.7 vCPU-minutes.", "A calculation may also rest on runs that weren't added for it."]}}